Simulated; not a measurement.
{"formula": "Zr6C2ON3", "space_group": "C2/m", "property": "electric field gradients and quadrupole couplings", "method": {"name": "r²SCAN", "program": "dft", "known_error": "In our tests on 74 crystals, 83 quadrupole couplings of various elements lay typically 10% from the measured ones, and within 25% four times in five, though small ones can be far off."}, "notes": ["The gradients are for atoms at rest. Vzz is the tensor's principal value of largest size. A coupling is the size of eQVzz/h, for the isotope's tabulated quadrupole moment Q (Stone, IAEA, INDC(NDS)-0833, 2021). A site's number counts its element's sites in the structure's order.", "At Zr1, Zr2, C and O, a coarser mesh of k-points may change the gradient by up to a quarter, or by 0.04 × 10²¹ V/m² where it is small."], "caution": "Some of these results are doubtful; see the notes after them.", "values": {"sites": {"Zr1": {"Vzz_1e21_V_per_m2": 8.97, "asymmetry": 0.12, "isotope": "91Zr", "quadrupole_coupling_size_MHz": 38.2, "highest_NQR_line_MHz": 11.4}, "Zr2": {"Vzz_1e21_V_per_m2": 9.18, "asymmetry": 0.11, "isotope": "91Zr", "quadrupole_coupling_size_MHz": 39.1, "highest_NQR_line_MHz": 11.7}, "C": {"Vzz_1e21_V_per_m2": -0.21, "asymmetry": 0.7}, "O": {"Vzz_1e21_V_per_m2": 0.73, "asymmetry": 0.25, "isotope": "17O", "quadrupole_coupling_size_MHz": 0.455, "highest_NQR_line_MHz": 0.135}, "N1": {"Vzz_1e21_V_per_m2": -1.81, "asymmetry": 0.31, "Vzz_axis": "towards a neighbouring Zr", "isotope": "14N", "quadrupole_coupling_size_MHz": 0.894, "highest_NQR_line_MHz": 0.74}, "N2": {"Vzz_1e21_V_per_m2": -0.78, "asymmetry": 0.99, "isotope": "14N", "quadrupole_coupling_size_MHz": 0.385, "highest_NQR_line_MHz": 0.384}}}, "structure": {"cell": {"a": 5.683, "b": 9.845, "c": 5.671, "beta": 109.68}, "sites": [["Zr", "4i", 0.2637, 0, 0.7412], ["Zr", "8j", 0.243, 0.3261, 0.7519], ["C", "4g", 0, 0.3343, 0], ["O", "2a", 0, 0, 0], ["N", "2d", 0, 0.5, 0.5], ["N", "4h", 0, 0.1676, 0.5]], "relaxed_in": "r²SCAN", "starting_structure": "a calculated one from the Alexandria database"}, "ground_state": {"method": "r²SCAN", "program": "dft", "energy_above_hull_meV_per_atom": 11, "magnetic_order": "none"}, "notes_on_the_results": {"notes": ["By Löwdin's projections, N1's p orbital along the axis of Vzz holds 1.44 electrons, and the two across it 1.41 each on average; N2's p orbital along the axis of Vzz holds 1.43 electrons, and the two across it 1.42 each on average. These counts move charge from anions to cations, so they compare only between sites with like neighbours, and to about 0.03 electron. In our tests an imbalance of under 0.2 electron followed the gradient poorly.", "Where the asymmetry is near 1, Vzz's sign and axis say little."]}, "run_times": {"this_property": ["r²SCAN single point with electric field gradients, 2 runs (12 atoms): 9 s (576 k-points) and 14 s (11×11×11 k-mesh) on 16 vCPUs (AMD EPYC).", "r²SCAN single point (12 atoms, 576 k-points): 15 s on 16 vCPUs (AMD EPYC).", "Together these used 10 vCPU-minutes."]}}